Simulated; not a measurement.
{"formula": "GdMnTeO6", "space_group": "C2/c", "property": "orbital make-up of the electronic states", "method": {"name": "r²SCAN+U (U = 1.7 eV on Mn), with Löwdin's projections of the states", "program": "our DFT code", "known_error": "In our tests on eleven compounds of Cr to Ni, VASP's U, which acts on other orbitals than our DFT code's, gave the d states 1 to 9 points more of the valence edge, in one made the lowest empty state another band's, and moved the d states' centre up by up to 0.4 eV and the anion's p down by up to 0.6 in the five where those were compared, while another choice of orbitals often changes a share by 10 to 60% of itself."}, "notes": ["Our DFT code projects the states on free atoms' orbitals, made orthogonal by Löwdin's method, and our own script averages over energy, so counts and shares are approximate.", "A shell's centre is the mean energy of the middle 80% of its filled states, over all its element's atoms, and its marks are the means around their 10% and 90% points. Its count includes its share of the bonds, so a formally empty shell has one too.", "What a shell has below the lowest energy that is counted, as in the 2s bands of N, O and F, is left out, so its count can be short.", "r²SCAN puts Gd's filled 4f states about 3 eV too high, and its empty ones too low.", "Energies are from the valence-band top, and states are counted down to −12 eV, or −17 for Te 5s. A shell may have gaps between its marks, so its centre is a mean and needn't be a level. Weight in a distant band can pull a mark far out, and the centre too.", "The U lowers the filled states of the shell that it acts on and raises the empty ones, so these figures depend on its size.", "The shares of the highest filled and the lowest empty state are means over any states that are degenerate with them. Those within 0.3 eV can differ, since a flatter band nearby can outweigh that state.", "The rest of the states lies in shells that aren't named, such as most elements' outer s, or in no orbital, as between the atoms. Most metals' empty p shells aren't projected on, so their neighbours' counts and shares take in part of that weight.", "The d shell of Gd is wide enough to take in part of the neighbours' states, so its weight in the filled states can be too high.", "These states are calculated without spin–orbit coupling, which would split Gd 4f and Te 5p.", "The remaining notes are on the crystal's structure and ground state.", "In our tests on oxides, the gap in r²SCAN with a U missed measured ones by 0.5 eV on average, and was about as often too wide as too narrow.", "r²SCAN+U can choose the wrong magnetic order, or give one to a crystal that really has none.", "With a U, an order of the d orbitals can distort a crystal far more than it really does."], "caution": "The crystal's structure or ground state is in some doubt; see the notes after the results.", "structure": {"cell": {"a": 5.3, "b": 8.764, "c": 9.883, "beta": 91.49}, "sites": [["Gd", "4a", 0, 0, 0], ["Mn", "4e", 0, 0.3291, 0.25], ["Te", "4e", 0, 0.6659, 0.25], ["O", "8f", 0.1331, 0.4972, 0.3578], ["O", "8f", 0.1583, 0.1904, 0.8665], ["O", "8f", 0.1903, 0.1745, 0.3525]], "relaxed_in": "r²SCAN+U (U = 1.7 eV on Mn)", "starting_structure": "a calculated one from the Open Quantum Materials Database"}, "values": {"filled_shells": {"Gd 5d": {"electrons_per_atom": 1.0, "centre_eV": -4.3, "lower_mark_eV": -7.0, "upper_mark_eV": -2.3}, "Gd 4f": {"electrons_per_atom": 7.1, "centre_eV": -3.89, "lower_mark_eV": -4.2, "upper_mark_eV": -3.4}, "Mn 3d": {"electrons_per_atom": 4.9, "centre_eV": -3.96, "lower_mark_eV": -6.2, "upper_mark_eV": -1.2}, "Te 5s": {"electrons_per_atom": 0.7, "centre_eV": -10.44, "lower_mark_eV": -10.6, "upper_mark_eV": -9.6}, "Te 5p": {"electrons_per_atom": 1.2, "centre_eV": -6.63, "lower_mark_eV": -7.1, "upper_mark_eV": -4.7}, "O 2p": {"electrons_per_atom": 5.0, "centre_eV": -3.73, "lower_mark_eV": -6.6, "upper_mark_eV": -1.9}}, "shares_within_0.3_eV_of_the_valence_band_top_percent": {"O 2p": 54, "Mn 3d": 39, "Gd 5d": 2, "Te 5p": 1, "the rest": 4}, "shares_within_0.3_eV_of_the_conduction_band_bottom_percent": {"Mn 3d": 53, "O 2p": 36, "Gd 5d": 3, "Te 5p": 1, "the rest": 6}, "shares_of_the_highest_filled_state_percent": {"O 2p": 58, "Mn 3d": 38, "Gd 4f": 1, "the rest": 3}, "shares_of_the_lowest_empty_state_percent": {"Mn 3d": 56, "O 2p": 31, "Gd 5d": 3, "Te 5p": 2, "the rest": 8}, "other_spins_edge_below_the_valence_band_top_eV": 1.62, "other_spins_edge_above_the_conduction_band_bottom_eV": 1.1, "top_and_bottom_have_opposite_spins": false}, "ground_state": {"method": "r²SCAN+U", "program": "our DFT code", "energy_above_hull_meV_per_atom": 0, "magnetic_order": "ferromagnetic", "kind_of_order_is_decided_in_this_method": false}, "notes_on_the_results": {"notes": ["The remaining notes are on the crystal's structure and ground state.", "The crystal's relaxation began in space group P-31c with 18 atoms in the primitive cell, and didn't keep that symmetry.", "The magnetic order is undecided, since the lowest states are too close to rank with confidence.", "The gap depends on the order: in r²SCAN+U and on the same k-points, another state, with opposed spins and no net moment, has a gap that is 0.16 eV wider.", "The electrons with a U may settle in several states, and this is the lowest that a search found in this cell."]}, "run_times": {"this_property": ["Our DFT code, r²SCAN+U single point with density of states (18 atoms, 108 k-points, 864-point k-mesh for the density of states, spin-polarised): 3.3 min on 16 vCPUs (Intel Xeon)."]}}